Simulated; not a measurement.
{"formula": "YSb5O12", "space_group": "R-3m", "property": "Mössbauer parameters", "of": {"nucleus": "121Sb"}, "method": {"name": "r²SCAN", "program": "dft", "known_error": "In our tests its isomer shifts missed 16 measured ones by 0.5 mm/s on average, and its quadrupole couplings missed 83 measured ones of various elements, three of them Sb's, by 10% in the median."}, "notes": ["The parameters are for atoms at rest. Velocities are for the γ ray of 37.13 keV. The coupling is eQVzz, for the ground level's tabulated quadrupole moment Q of −543 mb (Stone, IAEA, INDC(NDS)-0833, 2021). A site's number counts its element's sites in the structure's order.", "The isomer shift is against InSb, from the density at the nucleus by a straight line that is fitted to the measured shifts of 16 sites. In our tests that line put InSb itself at +0.47 mm/s, and not at zero. How well it ranks similar crystals hasn't been tested.", "Spin–orbit coupling is left out, which can move the gradients at and beside Sb. In our tests it moved some heavy elements' by next to nothing, and Bi's in Bi₂Se₃ by over half.", "Where the asymmetry is near 1, the signs and Vzz's axis say little.", "The remaining notes are on the crystal's structure and ground state.", "The gap in r²SCAN is typically 20 to 30% too narrow, by our tests."], "caution": "Some of these results are doubtful; see the notes after them.", "structure": {"cell": {"a": 7.274, "c": 15.963}, "sites": [["Y", "3a", 0, 0, 0], ["Sb", "6c", 0, 0, 0.3539], ["Sb", "9d", 0.5, 0, 0.5], ["O", "18h", 0.1236, 0.8764, 0.1305], ["O", "18h", 0.1323, 0.8677, 0.7131]], "relaxed_in": "r²SCAN", "starting_structure": "a guess, made by putting other elements into another crystal's structure, and relaxing or resizing it with learned potentials"}, "values": {"sites": {"Sb1": {"isomer_shift_mm_per_s": -4.12, "quadrupole_coupling_mm_per_s": 16.95, "Vzz_1e21_V_per_m2": -38.7, "asymmetry": 0, "Vzz_axis": "along c"}, "Sb2": {"isomer_shift_mm_per_s": 8.41, "quadrupole_coupling_mm_per_s": 1.63, "Vzz_1e21_V_per_m2": 3.72, "asymmetry": 0.98}}, "mean_isomer_shift_mm_per_s": 3.39}, "ground_state": {"method": "r²SCAN", "program": "dft", "energy_above_hull_meV_per_atom": 39, "magnetic_order": "none"}, "notes_on_the_results": {"notes": ["At Sb2 the asymmetry is so near 1 that the quadrupole coupling and Vzz have no sign.", "By Löwdin's projections, Sb1's valence shell holds 1.70 s and 1.80 p electrons, of which the p orbital along the axis of Vzz holds 0.84 electrons, and the two across it 0.48 each on average; Sb2's valence shell holds 0.97 s and 1.78 p electrons, of which the p orbital along the axis of Vzz holds 0.58 electrons, and the two across it 0.60 each on average. These counts move charge from anions to cations, so they compare only between sites with like neighbours, and to about 0.03 electron. In our tests such counts followed large changes of a gradient, but not always those of about 10%. In a few test crystals an s electron was worth about −19 mm/s of shift, and a p electron +1."]}, "run_times": {"this_property": ["r²SCAN single point with electric field gradients (18 atoms, 175 k-points): 14 s on 4 vCPUs (AMD EPYC).", "r²SCAN single point (18 atoms, 175 k-points): 18 s on 4 vCPUs (AMD EPYC).", "Together these used 2.1 vCPU-minutes."]}}